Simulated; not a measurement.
{"formula": "Ag4InP10", "space_group": "R3m", "property": "surface energy and work function", "of": {"face": "(1 0 -1 4)", "terminations": ["3 P, with In at 0.43 Å beneath it as cut", "3 P, with Ag at 0.27 Å beneath it as cut"]}, "method": {"name": "r²SCAN on a slab", "program": "dft", "known_error": "In our r²SCAN tests, work functions were 0.2 eV too low on average and up to 0.7 (37 faces of 16 crystals), and five elements' mean surface energies within 21% of measurement; compounds' are untested."}, "notes": ["The surface stress is rough: in our test on one face of a metal, it went from 0.8 to 1.9 N/m with the mesh and the thickness.", "The cut parts a slightly buckled plane of atoms, and a face that ends in the whole plane can have very different values.", "The cut breaks 8.8 Ag–P (2.45 to 2.55 Å) and 1.3 In–P (2.69 Å) bonds per nm², for the two new faces together.", "The slab's two sides differ, so its energy and stress are their means, and any pair of numbers is in the order of the terminations.", "The slab is bare and stoichiometric. A learned potential (PET-OMat) chose its cut and starting positions, from which r²SCAN relaxed it, with its middle held. A reconstruction may have been missed, and no other thickness was tried."], "structure": {"cell": {"a": 7.476, "c": 18.767}, "sites": [["Ag", "3a", 0, 0, 0], ["Ag", "9b", 0.1321, 0.8679, 0.4629], ["In", "3a", 0, 0, 0.5875], ["P", "3a", 0, 0, 0.1305], ["P", "9b", 0.1559, 0.8441, 0.3283], ["P", "9b", 0.1736, 0.8264, 0.8347], ["P", "9b", 0.1756, 0.8244, 0.9513]], "relaxed_in": "r²SCAN", "starting_structure": "a guess, made by putting other elements into another crystal's structure, and relaxing or resizing it with learned potentials", "slab": {"atoms": 45, "thickness_A": 11.4, "surface_cell": {"a": 7.48, "b": 10.66, "gamma": 90.0}}}, "values": {"mean_surface_energy_J_per_m2": 0.58, "work_function_eV": [5.26, 5.33], "mean_tensile_surface_stress_averaged_over_directions_N_per_m": -0.4, "outer_atoms_move_out_from_slab_middle_A": [{"P": 0.09}, {"P": 0.11}]}, "ground_state": {"method": "r²SCAN", "program": "dft", "energy_above_hull_meV_per_atom": 21, "magnetic_order": "none"}, "notes_on_the_results": {"notes": ["The remaining notes are on the crystal's structure and ground state.", "The ground state's Fermi level lies about 0.6 eV below a gap of about 0.7 eV, with 1 hole between them for every 15 atoms."]}, "run_times": {"this_property": ["The learned potential PET-OMat, first guess at the structure, which DFT may not use (15 atoms): 8 s on 4 vCPUs (AMD EPYC).", "The learned potential PET-OMat, screening and relaxations of candidate slabs, 3 runs (at most 112 atoms): from 1.8 min (1 face) to 3.5 min (12 faces) on 16 vCPUs (AMD EPYC), summing to 7.3 min.", "r²SCAN relaxation in a fixed cell, 3 runs (cell with vacuum): from 18 s (30 atoms, 25 k-points, 4 steps) to 2.4 min (45 atoms, 20 k-points, 7 steps) on 16 vCPUs, summing to 3.1 min.", "r²SCAN single point, 6 runs: from 30 s (30 atoms, 64 k-points, cell with vacuum) to 2.1 min (15 atoms, 864 k-points) on 16 vCPUs (Intel Xeon), summing to 8.5 min.", "Together these used 5.1 vCPU-hours.", "These runs were for 3 cuts of its faces together."]}}